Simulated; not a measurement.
{"formula": "Rb3IO5", "space_group": "Cmcm", "property": "phonon spectrum", "method": {"name": "harmonic phonons by finite displacements in r²SCAN", "program": "Our DFT code for the forces and phonopy 4.13 for the interpolation, with our own scripts for the force constants and sums", "known_error": "In our tests of r²SCAN, 11 of 136 crystals with a measured structure had an imaginary mode, and in 7 crystals whose lowest mode was at 20i to 73i cm⁻¹, VASP's lay within 9 cm⁻¹ of it."}, "notes": ["The force constants are from frozen waves at 6 distinct wavevectors, on a superlattice that is at least 12 Å across.", "The LO–TO splitting is from Born charges and ε∞ found by perturbation theory in our DFT code with r²SCAN.", "The optical frequencies at Γ are without the shift of the longitudinal modes.", "The zone's boundary is listed only where a wave doubles the cell.", "The dispersion's lines are in the reciprocal axes of the conventional cell, and run from Γ up to the wave that doubles the primitive cell. A point with * is interpolated, which is least sure for the lowest branches, and can make a real mode imaginary. At ζ = 0 the longitudinal modes have their shift for that direction. A mode with * that lies below the lowest calculated one may be the interpolation's own error.", "A negative frequency is an imaginary one.", "Wavevectors q are in the reciprocal axes of the conventional cell.", "The values leave out spin–orbit coupling.", "The remaining notes are on the crystal's structure and ground state.", "The gap in r²SCAN is typically 20 to 30% too narrow, by our tests."], "caution": "Some of these results are doubtful; see the notes after them.", "structure": {"cell": {"a": 9.315, "b": 8.506, "c": 8.828}, "sites": [["Rb", "4c", 0, 0.197, 0.25], ["Rb", "8e", 0.2679, 0, 0], ["I", "4c", 0, 0.7369, 0.25], ["O", "4c", 0, 0.5216, 0.25], ["O", "8f", 0, 0.1639, 0.566], ["O", "8g", 0.1999, 0.741, 0.25]], "relaxed_in": "r²SCAN", "starting_structure": "a calculated one from the Materials Cloud three-dimensional crystals database, as copied in the data set Massive Atomic Diversity"}, "values": {"has_imaginary_modes": true, "most_imaginary_frequency_cm-1": -31, "most_imaginary_at": "q = (1, 0, 0)", "highest_frequency_cm-1": 781, "optical_frequencies_at_gamma_cm-1": [36, 53, 56, 56, 60, 61, 68, 73, 75, 79, 81, 86, 90, 94, 96, 99, 105, 106, 106, 110, 112, 116, 118, 119, 123, 124, 136, 137, 145, 182, 194, 366, 369, 380, 409, 409, 414, 431, 431, 441, 443, 652, 656, 675, 676, 734, 734, 740, 746, 747, 765], "highest_longitudinal_frequency_at_gamma_cm-1": 781, "frequencies_at_zone_boundary_cm-1": {"q = (1, 0, 0)": [-31, -18, 38, 49, 51, 57, 61, 64, 69, 69, 71, 72, 74, 75, 77, 82, 87, 93, 102, 102, 105, 106, 107, 111, 120, 124, 126, 127, 128, 133, 142, 157, 181, 212, 372, 385, 386, 392, 408, 412, 429, 441, 453, 455, 653, 677, 685, 694, 734, 736, 740, 747, 756, 756], "q = (1/2, 1/2, 0)": [-28, 16, 44, 47, 56, 56, 58, 60, 63, 70, 72, 75, 82, 84, 85, 90, 92, 93, 97, 101, 108, 109, 111, 114, 116, 120, 122, 131, 131, 132, 141, 148, 188, 198, 372, 376, 387, 392, 409, 420, 437, 444, 445, 446, 651, 655, 686, 691, 735, 735, 741, 747, 759, 770], "q = (1/2, 1/2, 1/2)": [28, 28, 49, 49, 57, 57, 62, 62, 67, 67, 71, 71, 85, 85, 91, 91, 96, 96, 100, 100, 108, 108, 110, 110, 118, 118, 118, 118, 134, 134, 140, 140, 195, 195, 372, 372, 390, 390, 415, 415, 438, 438, 446, 446, 651, 651, 685, 685, 735, 735, 740, 740, 772, 772], "q = (1, 0, 1/2)": [29, 29, 46, 46, 49, 49, 61, 61, 70, 70, 74, 74, 74, 74, 85, 85, 95, 95, 97, 97, 108, 108, 114, 114, 117, 117, 122, 122, 132, 132, 144, 144, 198, 198, 381, 381, 387, 387, 411, 411, 434, 434, 454, 454, 664, 664, 685, 685, 734, 734, 748, 748, 758, 758], "q = (0, 0, 1/2)": [32, 32, 40, 40, 61, 61, 62, 62, 68, 68, 76, 76, 81, 81, 85, 85, 95, 95, 99, 99, 105, 105, 105, 105, 121, 121, 128, 128, 130, 130, 147, 147, 189, 189, 367, 367, 408, 408, 412, 412, 430, 430, 442, 442, 652, 652, 675, 675, 734, 734, 744, 744, 776, 776]}, "dispersion_cm-1": {"(ζ, 0, 0)": {"ζ = 0": [0, 0, 0, 36, 53, 56, 56, 60, 61, 68, 73, 75, 79, 81, 86, 90, 94, 97, 99, 106, 106, 110, 111, 112, 116, 118, 119, 123, 136, 137, 145, 154, 182, 194, 366, 369, 380, 409, 409, 425, 431, 441, 443, 456, 652, 656, 676, 729, 734, 734, 740, 746, 747, 765], "ζ = 1/2*": [-12, 31, 35, 38, 46, 47, 62, 63, 63, 65, 73, 74, 81, 85, 85, 90, 94, 95, 98, 102, 102, 103, 109, 116, 121, 121, 121, 126, 128, 137, 144, 149, 182, 204, 369, 378, 383, 395, 409, 421, 430, 441, 449, 455, 649, 661, 682, 718, 735, 736, 740, 747, 751, 760], "ζ = 1": [-31, -18, 38, 49, 51, 57, 61, 64, 69, 69, 71, 72, 74, 75, 77, 82, 87, 93, 102, 102, 105, 106, 107, 111, 120, 124, 126, 127, 128, 133, 142, 157, 181, 212, 372, 385, 386, 392, 408, 412, 429, 441, 453, 455, 653, 677, 685, 694, 734, 736, 740, 747, 756, 756]}, "(0, ζ, 0)": {"ζ = 0": [0, 0, 0, 36, 53, 56, 56, 60, 61, 68, 75, 77, 79, 81, 90, 94, 96, 99, 100, 105, 106, 106, 112, 116, 118, 119, 123, 125, 136, 137, 138, 148, 182, 194, 369, 380, 393, 409, 409, 414, 431, 431, 441, 443, 652, 656, 675, 676, 734, 734, 740, 746, 765, 781], "ζ = 1/2*": [-18, 15, 36, 45, 50, 52, 56, 60, 67, 70, 73, 76, 78, 80, 84, 89, 92, 94, 97, 106, 108, 108, 109, 117, 120, 123, 125, 127, 128, 133, 141, 149, 185, 200, 370, 383, 392, 397, 408, 411, 430, 441, 446, 448, 652, 666, 676, 684, 734, 735, 741, 744, 760, 774], "ζ = 3/4*": [-34, 17, 44, 49, 50, 55, 57, 59, 66, 68, 73, 74, 79, 81, 83, 84, 86, 92, 99, 105, 106, 108, 108, 113, 119, 122, 126, 128, 130, 132, 141, 155, 182, 209, 372, 384, 389, 392, 408, 411, 430, 441, 451, 453, 652, 677, 678, 691, 734, 736, 740, 745, 757, 763], "ζ = 1": [-31, -18, 38, 49, 51, 57, 61, 64, 69, 69, 71, 72, 74, 75, 77, 82, 87, 93, 102, 102, 105, 106, 107, 111, 120, 124, 126, 127, 128, 133, 142, 157, 181, 212, 372, 385, 386, 392, 408, 412, 429, 441, 453, 455, 653, 677, 685, 694, 734, 736, 740, 747, 756, 756]}, "(0, 0, ζ)": {"ζ = 0": [0, 0, 0, 36, 53, 56, 60, 60, 61, 68, 73, 75, 79, 81, 86, 90, 94, 96, 102, 105, 106, 106, 110, 112, 118, 119, 123, 125, 136, 137, 145, 153, 184, 194, 366, 369, 407, 409, 409, 414, 431, 431, 441, 443, 652, 656, 675, 676, 734, 734, 746, 747, 765, 780], "ζ = 1/4*": [13, 21, 35, 47, 54, 58, 58, 61, 64, 68, 72, 78, 80, 82, 85, 87, 90, 99, 99, 100, 104, 106, 110, 114, 120, 121, 122, 126, 133, 135, 145, 151, 185, 193, 366, 368, 407, 409, 410, 414, 431, 431, 441, 443, 652, 654, 675, 676, 734, 734, 745, 745, 769, 779], "ζ = 1/2": [32, 32, 40, 40, 61, 61, 62, 62, 68, 68, 76, 76, 81, 81, 85, 85, 95, 95, 99, 99, 105, 105, 105, 105, 121, 121, 128, 128, 130, 130, 147, 147, 189, 189, 367, 367, 408, 408, 412, 412, 430, 430, 442, 442, 652, 652, 675, 675, 734, 734, 744, 744, 776, 776]}}, "density_of_states": {"bin_width_cm-1": 40, "percent_of_modes": [4, 19, 24, 12, 3, 1, 0, 0, 0, 7, 7, 4, 0, 0, 0, 0, 5, 3, 8, 3], "percent_imaginary": 0.6}, "mean_frequency_cm-1": null, "zero_point_energy_meV_per_atom": null, "vibrational_entropy_J_per_K_mol_atoms": null, "isochoric_heat_capacity_J_per_K_mol_atoms": null}, "ground_state": {"method": "r²SCAN", "program": "our DFT code", "energy_above_hull_meV_per_atom": 0, "magnetic_order": "none"}, "notes_on_the_results": {"notes": ["There are imaginary modes at 2 of the 6 wavevectors that were calculated. The lowest calculated mode is 31i cm⁻¹ at the zone-boundary point q = (1, 0, 0). It has 56% of its kinetic energy on O and 41% on Rb. O moves furthest. So the crystal would distort at 0 K, unless zero-point motion prevents it. Heat can make such a structure stable, which harmonic phonons can't show.", "The sums over the modes don't count as values, since they need every mode to be real. With every imaginary mode, which is 0.6% of all, taken as a real one of the same size, the sums over the zone give a mean frequency of 269 cm⁻¹, a zero-point energy of 50.0 meV per atom, and at 298 K an entropy of 32.6 and a heat capacity of 20.6 J/(K·mol of atoms). The lowest gap in the spectrum runs from 157 to 181 cm⁻¹."]}, "run_times": {"this_property": ["Our DFT code, r²SCAN single point (18 atoms, 64 k-points): 23 s on 4 vCPUs (AMD EPYC).", "Our DFT code, r²SCAN single point, 73 runs: from 7 s (18 atoms, 64 k-points) to 32 s (36 atoms, 32 k-points) on 16 vCPUs, summing to 28 min.", "Our DFT code, r²SCAN DFPT permittivity and Born charges with their ground state (18 atoms, 63 k-points, further k-points of its own for the field's response): 14 s on 16 vCPUs (Intel Xeon).", "phonopy, phonon spectrum and thermal properties from given force constants (18 atoms): 3 s on 4 vCPUs (AMD EPYC).", "phonopy, phonon density of states from given force constants (18 atoms): 2 s on 4 vCPUs (AMD EPYC).", "phonopy, phonon dispersion from given force constants (18 atoms): 2 s on 4 vCPUs (AMD EPYC).", "Together these used 7.5 vCPU-hours."]}}